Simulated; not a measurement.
{"material": "Cmc2₁ Si₂N₂O(110) on I4/mmm WSi₂(001)", "what": "A dielectric film's permittivity, and the inverse capacitance of its ideal interface, calculated in r²SCAN+rVV10", "check_against_measurements": "The interface capacitance from this method failed its check against measurements, so it is only an ideal, abrupt interface's and shouldn't be taken for a real device's. On six measured capacitors it did worse than guessing, being about 60 m²/F too low for two of amorphous Al₂O₃, for which sapphire stood in, and from 7 too low to 9 too high for the others. The permittivities were far better than guessing, but also missed the bars that were set beforehand: the static one through a few crystals with soft modes, and the electronic one narrowly.", "cell": {"method": "Both lattices are from r²SCAN+rVV10 in VASP, and the electrode is strained to fit the film. This is the pair's smallest fit, whose faces needn't be those that would grow. The learned potential PET-MAD, with D3's dispersion, relaxed 32 placings and chose the endings and how the two lie. r²SCAN+rVV10 in our DFT code then relaxed the stack to 0.01 eV/Å, within any symmetry that it nearly had, and with the electrode's last 3 Å held where that potential left it. The DFT runs have no spin. It wasn't searched for unstable modes, and nothing tests whether the two would react.", "film": {"bulk_lattice_lengths_A": [8.874, 5.489, 4.849], "atoms": 100, "thickness_between_outer_atoms_A": 21.9, "plane_at_the_interface_before_relaxing": "2 Si and 2 N"}, "electrode": {"bulk_lattice_lengths_A": [3.204, 3.204, 7.795], "atoms": 45, "thickness_between_outer_atoms_A": 10.7, "plane_at_the_interface_before_relaxing": "5 Si", "strain_in_the_plane": "+3.0% and −4.3%"}, "shortest_distance_across": "1.76 Å, from the electrode's Si to the film's N"}, "definitions": "The permittivity is along the film's normal. For a film of thickness t, 1/C per area is t/(ε ε₀) plus this one interface's inverse capacitance, and a capacitor's other interface adds its own. t counts from where the film would begin if all its atoms had the density of its middle, and each Å by which that plane is moved into the film adds 11.29/ε m²/F. A negative value only means that the film acts thinner than t. The added oxide thickness is the same quantity in Å of SiO₂. The electrode's imperfect screening is included. A small part of that, the Fermi level's rise within its bands, was worked out from its levels outside the program. Here t counts from 0.79 Å above the electrode's highest atom. Our DFT code's own output counts t from the input's dielectric_boundary, midway between the two sides, and lacks that small part, so it prints another value.", "with_relaxed_ions": {"method": "r²SCAN+rVV10, on 4×4 k-points with 0.15 eV of Gaussian smearing. A charged sheet over the film draws in 3×10¹² electrons per cm², and the values come from a straight line through the potential's change in the film. The ions relax in its field, at 0 K, with the film free along its normal and in shear but clamped in its plane. Constant forces cancel those that the first relaxation left.", "program": "Our DFT code (PAW, 500 eV)", "known_error": "The permittivity was a median of 4% from measurements at room temperature, on 39 crystals, but four of the five measured above 30 came out 18 to 110% too high. The inverse capacitance failed its check, and in trials on about 40 stacks a thicker film, a tighter relaxation or an electrode's finer k-mesh moved it by up to 0.8 m²/F, but for one that then fell into another structure.", "errors_from_the_lines_bend_and_any_leak_alone": {"permittivity": 0.02, "inverse_capacitance_m2_per_F": 0.06}, "static_permittivity": 5.93, "inverse_interface_capacitance_m2_per_F": -0.3, "added_oxide_thickness_A": -0.1}, "with_frozen_ions": {"method": "r²SCAN+rVV10, on 4×4 k-points with 0.15 eV of Gaussian smearing. A charged sheet over the film draws in 3×10¹² electrons per cm², and the values come from a straight line through the potential's change in the film. The ions are frozen.", "program": "Our DFT code (PAW, 500 eV)", "known_error": "The permittivity was 5% too high on average, against 36 measured crystals. This inverse capacitance wasn't compared with measurements. A k-mesh twice as fine moved it by up to 0.3 m²/F on ten electrodes. VASP repeated it within 0.5 on five of the six stacks that had a value in both codes.", "errors_from_the_lines_bend_and_any_leak_alone": {"permittivity": 0.004, "inverse_capacitance_m2_per_F": 0.05}, "electronic_permittivity": 3.2, "inverse_interface_capacitance_m2_per_F": 0.0, "added_oxide_thickness_A": 0.0}, "bulk_crystal": {"method": "The dielectric response of the film's bulk crystal in r²SCAN+rVV10, along the film's normal, at 0 K and in a fixed cell", "program": "our DFT code", "known_error": "Against measurements, the electronic value was 5% too high on average (41 crystals). The static one was a median of 5% off (43), but up to 60% too high where a mode is soft, and over three times too high in rutile.", "pressure_at_this_lattice_GPa": -0.4, "static_permittivity": 5.92, "electronic_permittivity": 3.2}, "structure": {"about": "As relaxed above. The first 100 atoms are the film's.", "cell_in_the_plane_A": [[4.849, 5.217], [-4.849, 5.217]], "symbols": "N Si O N Si Si N O Si N N Si O N Si Si N O Si N N Si O N Si Si N O Si N N Si O N Si Si N O Si N N Si O N Si Si N O Si N N Si O N Si Si N O Si N N Si O N Si Si N O Si N N Si O N Si Si N O Si N N Si O N Si Si N O Si N N Si O N Si Si N O Si N Si W Si Si W Si Si W Si Si W Si Si W Si Si W Si Si W Si Si W Si Si W Si Si W Si Si W Si Si W Si Si W Si Si W Si Si W Si", "positions_A": "0.76 5.21 40.05; -2.58 5.57 39.64; -1.99 7.04 39.53; 3.22 4.40 38.91; 0.06 9.84 38.65; 2.46 2.95 38.38; 0.78 3.12 38.10; 0.24 0.49 37.41; 0.03 7.25 36.97; -1.65 7.65 36.91; 0.78 2.24 35.43; -2.40 7.83 35.37; 2.72 4.13 34.85; -1.65 6.73 34.27; 0.03 6.96 33.95; 2.45 5.28 33.73; -4.07 5.50 33.41; 0.29 2.88 32.83; 0.03 9.62 32.31; 3.20 4.78 32.25; 0.78 4.57 30.77; 2.45 4.95 30.71; -2.13 6.46 30.18; 3.20 3.85 29.61; 0.03 9.29 29.30; -2.39 7.61 29.06; 0.78 2.62 28.75; 0.29 5.22 28.17; 0.03 6.73 27.65; -1.64 7.13 27.58; 0.78 1.68 26.12; -2.39 7.28 26.04; 2.72 3.57 25.49; -1.65 6.17 24.95; 0.03 6.41 24.63; 2.46 4.73 24.38; 0.78 4.95 24.09; 0.31 2.32 23.53; 0.03 9.07 22.98; 3.21 4.27 22.89; 0.79 3.97 21.47; 2.46 4.39 21.34; -2.16 5.95 21.00; -1.66 8.48 20.25; 0.01 8.77 19.96; -2.41 6.98 19.76; 0.79 2.03 19.40; 0.48 4.63 18.94; 0.04 6.12 18.46; -1.67 6.26 18.38; -4.09 5.21 40.05; 2.27 5.57 39.64; 2.86 7.04 39.53; -1.63 4.40 38.91; 0.06 4.63 38.66; -2.39 2.95 38.38; 0.78 8.34 38.10; 0.24 5.70 37.41; 0.03 2.04 36.97; -1.65 2.44 36.91; 0.78 7.46 35.43; 2.45 7.83 35.36; -2.13 4.13 34.85; 3.20 6.73 34.27; 0.03 1.74 33.95; -2.39 5.28 33.73; 0.78 5.50 33.41; 0.30 8.10 32.83; 0.03 4.40 32.31; -1.65 4.78 32.25; -4.07 4.57 30.77; -2.39 4.95 30.71; 2.72 6.46 30.20; -1.65 3.84 29.61; 0.03 4.07 29.29; 2.45 7.60 29.07; 0.78 7.83 28.75; -4.55 5.21 28.18; 0.03 1.51 27.66; -1.65 1.88 27.60; 0.78 6.90 26.10; 2.46 7.27 26.05; -2.13 3.58 25.56; 3.20 6.18 24.95; 0.03 1.17 24.64; -2.39 4.71 24.42; -4.07 4.94 24.10; 0.27 7.55 23.50; 0.04 3.83 23.01; -1.65 4.19 22.96; 0.77 9.25 21.44; -2.39 4.40 21.42; 2.72 5.88 20.74; -1.63 3.33 20.30; 0.06 3.47 20.00; 2.47 7.12 19.70; 0.77 7.32 19.46; 0.20 9.92 18.81; 0.06 1.02 18.16; 3.25 6.80 18.21; -0.50 9.50 6.00; 0.47 1.15 7.30; -0.50 9.50 8.55; 0.47 1.15 9.86; -0.49 9.51 11.19; 0.48 1.16 12.46; -0.45 9.53 13.79; 0.51 1.14 15.61; -0.51 9.38 16.28; 1.44 3.24 6.00; 2.41 5.32 7.30; 1.44 3.24 8.55; 2.41 5.33 9.87; 1.43 3.24 11.19; 2.41 5.32 12.48; 1.39 3.23 13.82; 2.43 5.31 15.00; 1.47 3.37 16.33; 0.47 6.37 6.00; 1.44 8.45 7.30; 0.47 6.37 8.55; 1.45 8.45 9.87; 0.47 6.36 11.15; 1.47 8.43 12.49; 0.46 6.37 13.75; 1.46 8.39 15.03; 0.54 6.38 16.27; -2.44 5.33 6.00; -1.47 7.41 7.30; -2.44 5.32 8.55; -1.47 7.41 9.87; -2.45 5.33 11.19; -1.48 7.41 12.48; -2.50 5.34 13.87; -1.46 7.45 14.99; -2.17 5.72 16.74; -1.47 2.19 6.00; -0.50 4.28 7.30; -1.47 2.19 8.55; -0.51 4.29 9.87; -1.45 2.19 11.18; -0.52 4.30 12.51; -1.41 2.19 13.83; -0.56 4.32 15.10; -1.68 2.09 16.53"}, "run_times": ["structure search with the learned potential PET-MAD and D3 (145 atoms): 352 s on 16 vCPUs (Intel Xeon).", "r²SCAN+rVV10 relaxation of the stack in our DFT code (145 atoms): 577 s on 32 vCPUs (AMD EPYC).", "r²SCAN+rVV10 gating of the stack with frozen ions in our DFT code (145 atoms): 549 s on 16 vCPUs (AMD EPYC).", "r²SCAN+rVV10 gating of the stack with relaxed ions in our DFT code (145 atoms): 991 s on 32 vCPUs (AMD EPYC).", "r²SCAN+rVV10 dielectric response of the bulk crystal in our DFT code (10 atoms): 39 s on 16 vCPUs (AMD EPYC)."]}